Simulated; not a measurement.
{"formula": "TiV2B2", "space_group": "P4/mbm", "property": "optical response and colour of a metal", "method": {"name": "r²SCAN", "program": "dft", "known_error": "In our tests on 21 metals, its reflectance near 633 nm missed the measured one by 4 percentage points in the median, but by 19 to 28 in copper, TiN and AuAl₂, and in an earlier test by 38 in VN."}, "notes": ["The spectrum is that of independent particles, without local fields or spin–orbit coupling. The free electrons' damping isn't calculated, but taken as 0.1 eV. The transitions between bands are smeared by 0.1 eV, and their lifetimes, which would smooth peaks and dips, are left out.", "A reflectance is a flat surface's at normal incidence, and the colour is that of its mirror reflection in daylight. They and ε are means over polarisations. The film is free-standing and has that mean ε, and the sunlight is AM1.5G. The sphere is far smaller than the wavelength, and a value for a range is a mean over photon energy. The dip is the lowest clear local minimum from 390 to 750 nm, and its place is only rough.", "The lowest plasmon is taken as the first energy at which ε₁ rises through zero with an ε₂ under 2, or under 5 if that zero is sharp. The strongest peak of energy loss can lie far higher. Over 8 eV ε₁ often grazes zero, so the plasmon can be many eV wide, and another zero could have counted. Its energy hasn't been tested against measurement."], "structure": {"cell": {"a": 5.846, "c": 3.023}, "sites": [["Ti", "2a", 0, 0, 0], ["V", "4h", 0.1768, 0.6768, 0.5], ["B", "4g", 0.3921, 0.8921, 0]], "relaxed_in": "r²SCAN", "starting_structure": "a calculated one from the Alexandria database"}, "values": {"unscreened_plasma_energy_of_free_electrons_eV": 4.59, "least_unscreened_plasma_energy_over_polarisations_eV": 4.13, "polarisation_of_plasmon_and_onset": "along c", "lowest_plasmon_eV": 12.35, "interband_onset_eV": null, "reflectance_percent": {"450 nm": 49, "550 nm": 53, "633 nm": 55, "650 nm": 54}, "permittivity_at_633_nm": {"ε1": 5.0, "ε2": 26}, "dip_in_reflectance": {"wavelength_nm": 460, "reflectance_percent": 49}, "interband_ε2": {"0.5 eV": 49, "0.75 eV": 31, "1 eV": 22, "1.25 eV": 20, "1.5 eV": 23, "2 eV": 25, "3 eV": 20, "5 eV": 13}, "colour_CIELAB": {"L*": 78, "a*": 1, "b*": 3, "C*": 4}, "sunlight_absorbed_by_an_opaque_piece_percent": 44, "daylight_through_a_10_nm_film_percent": 20, "width_of_hyperbolic_range_eV": 0.0, "absorption_of_a_small_sphere_in_water_um2_per_um3": {"400 to 700 nm": 12, "700 to 1350 nm": 5.4}, "mean_interband_ε2_from_800_to_2500_nm": 27}, "ground_state": {"method": "r²SCAN", "program": "dft", "energy_above_hull_meV_per_atom": 92, "magnetic_order": "none"}, "notes_on_the_results": {"notes": ["The free electrons' plasma energy is 4.59 eV (4.1 across c and 5.4 along c). The plasmon is given for light polarised along c, where the crystal conducts best. That polarisation's ε₁ first rises through zero at 1.24 eV, but with an ε₂ of 18 that is too damped to count as a plasmon. The lowest zero that is sharp, or has little loss, is the plasmon at 12.35 eV.", "Up to 8 eV, the mean ε₂ of the transitions between bands has a local peak of 25 at 1.9 eV. For light polarised along c, the ε₂ of the transitions between bands is already over 1 at 0.3 eV, the lowest energy that is looked at, so no onset is given. A clear window, in which it stays under 1 just above the plasmon, is looked for only where the plasmon lies under 5 eV.", "At 633 nm, depending on the polarisation, it reflects 56% across c and 52% along c, a contrast of 4 points.", "The absorption of a small sphere of it in water has no strong, clear peak between 0.5 and 5 eV, but rises to 39 μm² per μm³ by 5 eV. The sphere's plasmon needs ε₁ near −3.5 and a small ε₂.", "From 4.35 eV to 5.09 eV, ε₁ is negative for one polarisation and positive for another, and that is the widest of several such stretches. But to count as hyperbolic it has to be larger in size than ε₂ in both, and no such range is 0.05 eV wide. Within that stretch it comes nearest at 5.01 eV, where ε is −1.5 + 12i across c and 1.8 + 14i along c."]}, "run_times": {"this_property": ["r²SCAN single point with independent-particle optics (10 atoms, 576 k-points, 288-point k-mesh for the optics, 112 bands, k·p interpolation between the k-points): 50 s on 4 vCPUs (AMD EPYC)."]}}